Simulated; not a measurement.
{"formula": "RuRh5Pt2", "space_group": "I4/mmm", "property": "Mössbauer parameters", "of": {"nucleus": "99Ru"}, "method": {"name": "r²SCAN", "program": "dft", "known_error": "In our tests its isomer shifts missed 11 measured ones by 0.06 mm/s on average, of a range of 1.9."}, "notes": ["The parameters are for atoms at rest. Velocities are for the γ ray of 89.4 keV. The coupling is eQVzz, for the excited level's tabulated quadrupole moment Q of +231 mb (Stone, IAEA, INDC(NDS)-0833, 2021).", "The isomer shift is against Ru metal, from the density at the nucleus by a straight line that is fitted to the measured shifts of 11 sites. Four of those are complex ions, which we calculated in salts of our own choice. We haven't compared this nucleus's calculated couplings with measured ones.", "Spin–orbit coupling is left out, which can move the gradients at and beside Pt. In our tests it moved some heavy elements' by next to nothing, and Bi's in Bi₂Se₃ by over half."], "structure": {"cell": {"a": 3.823, "c": 15.414}, "sites": [["Ru", "2a", 0, 0, 0], ["Rh", "2b", 0, 0, 0.5], ["Rh", "8g", 0, 0.5, 0.1196], ["Pt", "4e", 0, 0, 0.2516]], "relaxed_in": "r²SCAN", "starting_structure": "a calculated one from the Alexandria database"}, "values": {"sites": {"Ru": {"isomer_shift_mm_per_s": -0.05, "quadrupole_coupling_mm_per_s": -0.1, "Vzz_1e21_V_per_m2": -1.24, "asymmetry": 0, "Vzz_axis": "along c"}}}, "ground_state": {"method": "r²SCAN", "program": "dft", "energy_above_hull_meV_per_atom": 8, "magnetic_order": "none"}, "notes_on_the_results": {"notes": ["By Löwdin's projections, Ru's d orbitals hold 7.14 electrons, and dxy + dx²−y² − (dxz + dyz)/2 − dz² is −0.02, with z along the axis of Vzz. These counts move charge from anions to cations, so they compare only between sites with like neighbours, and to about 0.03 electron. A positive imbalance makes Vzz more positive, but uneven p orbitals, which aren't counted, often outweigh it."]}, "run_times": {"this_property": ["r²SCAN single point with electric field gradients (8 atoms, 3,888 k-points): 21 s on 16 vCPUs (AMD EPYC).", "r²SCAN single point with electric field gradients (8 atoms, 1,728 k-points): 37 s on 4 vCPUs (AMD EPYC).", "r²SCAN single point (8 atoms, 800 k-points): 23 s on 4 vCPUs (AMD EPYC).", "Together these used 9.6 vCPU-minutes."]}}